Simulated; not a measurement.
{"formula": "Sr2TaO3N", "space_group": "Cmcm", "property": "Seebeck coefficient against doping and temperature", "of": {"carriers": "electrons"}, "method": {"name": "Boltzmann equation at a constant relaxation time, on r²SCAN's bands with spin–orbit coupling", "program": "The DFT code and BoltzTraP2 26.3.1", "known_error": "In our only tests with gaps over 1 eV in r²SCAN, on three oxides and TiCoSb, whose gaps reach 2.2 eV, it fell short of all 14 measured coefficients, typically by a third."}, "notes": ["BoltzTraP2 interpolated the bands from 343 k-points that symmetry leaves distinct, and misses further points near the edges by about 1 meV.", "Each mass is that of one parabolic band with as many electrons and the same conductivity or Seebeck coefficient.", "While one sign of carrier conducts, the coefficient depends on how the relaxation time changes with energy, and not on its length. The second set of values has scattering in proportion to the density of states, which in doped crystals missed measurements by more, nearly always falling short, and sometimes had the wrong sign.", "The highest power factor is sought among the dopings of 10¹⁷ to 10²¹ per cm³ that give the coefficient the carriers' own sign, and leave the Fermi level within 0.5 eV of the gap.", "Doping only moves the Fermi level in the static crystal's bands, which is crude at 10²¹ per cm³. Phonon drag and polarons are left out, and whether the crystal can be so doped or so heated isn't calculated.", "The remaining notes are on the crystal's structure and ground state.", "The gap in r²SCAN is typically 20 to 30% too narrow, by our tests."], "caution": "Some of these results are doubtful; see the notes after them.", "values": {"net_doping_per_cm3": [1e+18, 1e+19, 1e+20, 1e+21], "seebeck_coefficient_microvolt_per_K": {"300 K": [-482, -284, -94, null], "600 K": [-542, -344, -148, null], "900 K": [-577, -380, -183, null]}, "seebeck_coefficient_with_scattering_by_density_of_states_microvolt_per_K": {"300 K": [-475, -277, -89, null], "600 K": [-535, -337, -141, null], "900 K": [-568, -370, -173, null]}, "seebeck_coefficient_by_axis_microvolt_per_K": {"a": {"300 K": [-412, -217, -63, null], "600 K": [-500, -304, -133, null], "900 K": [-566, -370, -193, null]}, "b": {"300 K": [-483, -285, -95, null], "600 K": [-544, -345, -150, null], "900 K": [-579, -381, -184, null]}, "c": {"300 K": [-482, -284, -94, null], "600 K": [-542, -343, -148, null], "900 K": [-576, -379, -182, null]}}, "conductivity_over_relaxation_time_1e18_per_ohm_m_s": {"300 K": [0.087, 0.87, 8.4, null], "600 K": [0.084, 0.84, 8.1, null], "900 K": [0.081, 0.8, 7.8, null]}, "conductivity_over_relaxation_time_by_axis_1e18_per_ohm_m_s": {"a": {"300 K": [1.5e-05, 0.00013, 0.00069, null], "600 K": [8.9e-06, 8.6e-05, 0.00066, null], "900 K": [7.5e-06, 7.4e-05, 0.00066, null]}, "b": {"300 K": [0.1, 1.0, 9.9, null], "600 K": [0.098, 0.98, 9.6, null], "900 K": [0.095, 0.94, 9.2, null]}, "c": {"300 K": [0.16, 1.6, 15, null], "600 K": [0.15, 1.5, 15, null], "900 K": [0.15, 1.5, 14, null]}}, "undoped_seebeck_coefficient_microvolt_per_K": {"900 K": -240}, "undoped_seebeck_coefficient_with_scattering_by_density_of_states_microvolt_per_K": {"900 K": -496}, "undoped_seebeck_coefficient_by_axis_microvolt_per_K": {"a": {"900 K": -414}, "b": {"900 K": -417}, "c": {"900 K": -148}}, "undoped_conductivity_over_relaxation_time_1e18_per_ohm_m_s": {"900 K": 0.0027}, "undoped_conductivity_over_relaxation_time_by_axis_1e18_per_ohm_m_s": {"a": {"900 K": 2.2e-07}, "b": {"900 K": 0.0027}, "c": {"900 K": 0.0053}}, "undoped_carriers_of_each_sign_per_cm3": {"900 K": 2.1e+16}, "fermi_level_above_the_conduction_band_bottom_eV": {"300 K": [-0.09, -0.03, 0.07, null], "600 K": [-0.22, -0.1, 0.05, null], "900 K": [-0.37, -0.19, 0.02, null]}, "conductivity_mass_in_electron_masses": {"300 K": [0.32, 0.32, 0.33, null], "600 K": [0.34, 0.34, 0.35, null], "900 K": [0.35, 0.35, 0.36, null]}, "seebeck_mass_in_electron_masses": {"300 K": [0.92, 0.9, 0.72, null], "600 K": [0.73, 0.72, 0.65, null], "900 K": [0.64, 0.64, 0.59, null]}, "highest_power_factor_over_relaxation_time_1e10_W_per_m_K2_s": {"300 K": 9.5, "600 K": 18, "900 K": 26}, "doping_at_that_power_factor_per_cm3": {"300 K": 4e+19, "600 K": 8e+19, "900 K": 1e+20}, "seebeck_coefficient_at_that_power_factor_microvolt_per_K": {"300 K": -170, "600 K": -171, "900 K": -170}, "gap_of_these_bands_eV": 1.38}, "structure": {"cell": {"a": 12.502, "b": 5.778, "c": 5.718}, "sites": [["Sr", "8g", 0.1444, 0.2299, 0.25], ["Ta", "4c", 0, 0.7319, 0.25], ["O", "4a", 0, 0, 0], ["O", "8g", 0.1604, 0.775, 0.25], ["N", "4b", 0, 0.5, 0]], "relaxed_in": "r²SCAN", "starting_structure": "a calculated one from the Open Quantum Materials Database"}, "ground_state": {"method": "r²SCAN", "program": "dft", "energy_above_hull_meV_per_atom": 0, "magnetic_order": "none"}, "notes_on_the_results": {"notes": ["The bands have a gap of 1.38 eV, against a gap of 1.39 eV without spin–orbit coupling.", "Within 0.3 eV of their bottom, the conduction bands have minima at the zone-boundary point k = (1, 0, 0) (one valley). Here k is in the reciprocal axes of the conventional cell. Valleys with a barrier of under 15 meV between them count as one.", "The undoped values hang on the gap, and the coefficient above all on the assumption that electrons and holes have the same relaxation time. At 900 K they hold only for a perfect crystal, since a real one's defects can outnumber so few carriers. At 300 and 600 K the gap is too wide for the sums to give them.", "A null Seebeck coefficient at one doping is where the Fermi level would lie over 0.5 eV beyond the gap, which wasn't calculated.", "The values without an axis are for grains of all orientations side by side. It can conduct under 5% as well along a as it does at best, so the coefficient there is of little use, and a few carriers of the other sign can set it."]}, "run_times": {"this_property": ["r²SCAN+SOC single point with band energies, 4 runs (14 atoms, 48 k-points): from 15 s (bands at 42 k-points) to 32 s (bands at 96 k-points) on 16 vCPUs (AMD EPYC), summing to 98 s.", "BoltzTraP2, band interpolation and Boltzmann transport (14 atoms, 5 bands, 343 irreducible k-points): 11 s on 4 vCPUs (AMD EPYC).", "BoltzTraP2, band interpolation and search for valleys (14 atoms, 5 bands, 343 irreducible k-points): 9 s on 4 vCPUs (AMD EPYC).", "Together these used 27 vCPU-minutes."]}}